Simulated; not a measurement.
{"material": "amorphous Sb₂₅Se₄₄S₃₁", "nominal_atomic_percent": {"S": 31.0, "Sb": 25.0, "Se": 44.0}, "how_its_cells_were_made": "A learned potential (a NEP) cooled 6 melts of about 100 atoms (starting temperature 1200 K) at 0.7 K/ps, under 0.3 GPa, and another, PET-MAD, annealed them. VASP, in r²SCAN+rVV10 without spin, then relaxed each glass's atoms and volume at 0 K. The melts were cooled under a load, which was chosen to bring six trial glasses near their measured densities. So fast a quench leaves more disorder than a real glass has, and the composition may really crystallise or unmix.", "cell": "Number 6 of 6. One cell's values scatter about the glass's.", "atoms_in_the_cell": {"S": 32, "Sb": 26, "Se": 45}, "structure": {"method": "A learned potential's quench, last relaxed in r²SCAN+rVV10 by our DFT code.", "cubic_cell_side_angstrom": 14.414, "positions_angstrom": {"S": [[10.6, 4.62, 9.01], [1.61, 8.7, 12.96], [13.94, 6.79, 9.95], [7.7, 10.44, 1.67], [2.23, 4.48, 3.63], [4.34, 6.83, 0.88], [10.6, 1.78, 2.04], [12.24, 12.61, 5.52], [9.93, 8.27, 9.19], [11.84, 11.83, 7.27], [3.52, 8.98, 12.17], [4.2, 5.73, 6.77], [5.51, 4.18, 12.78], [5.53, 3.14, 9.47], [11.37, 1.49, 10.78], [13.86, 0.67, 8.24], [5.84, 10.45, 4.75], [3.9, 10.97, 12.29], [8.25, 11.24, 8.43], [4.67, 12.46, 9.23], [10.2, 6.4, 6.09], [7.75, 1.51, 12.35], [14.16, 13.39, 0.53], [9.38, 10.42, 4.92], [7.11, 2.07, 2.29], [0.32, 3.34, 11.16], [14.29, 6.6, 1.53], [10.37, 9.7, 13.19], [3.69, 10.79, 8.7], [4.61, 0.5, 14.41], [13.64, 9.9, 0.23], [7.06, 5.08, 4.34]], "Sb": [[6.65, 5.46, 6.81], [8.53, 7.05, 4.38], [12.38, 3.62, 11.8], [11.31, 4.44, 5.23], [7.63, 12.16, 4.87], [13.05, 13.17, 9.5], [13.5, 11.33, 2.22], [0.98, 2.13, 13.41], [8.83, 7.73, 11.43], [10.17, 0.65, 12.68], [3.99, 8.14, 6.41], [12.3, 11.39, 13.13], [7.27, 4.02, 10.98], [14.38, 3.77, 2.97], [0.64, 6.4, 12.11], [1.32, 5.85, 8.53], [3.4, 3.26, 1.79], [12.08, 7.51, 0.85], [1.86, 0.21, 8.53], [12.3, 0.41, 3.16], [9.93, 9.8, 2.6], [3.77, 3.61, 11.17], [8.53, 11.32, 13.13], [2.49, 1.52, 5.18], [8.38, 4.91, 0.65], [0.29, 7.62, 3.74]], "Se": [[5.01, 8.98, 8.7], [12.71, 9.19, 3.98], [0.61, 11.71, 8.58], [0.17, 14.16, 11.55], [3.4, 13.17, 0.67], [13.76, 5.43, 5.11], [5.31, 13.74, 7.39], [5.8, 7.89, 13.98], [7.95, 7.49, 0.53], [10.73, 14.26, 5.15], [7.33, 0.2, 8.21], [9.8, 12.87, 11.34], [2.43, 10.97, 3.94], [7.18, 9.75, 11.54], [2.28, 4.35, 14.1], [5.12, 1.9, 5.31], [8.81, 3.3, 8.91], [11.96, 3.55, 7.67], [3.96, 7.95, 2.71], [1.51, 8.13, 7.28], [6.92, 6.46, 10.15], [13.58, 2.0, 4.83], [8.99, 2.53, 3.41], [9.15, 13.14, 7.75], [4.71, 11.36, 14.39], [9.37, 4.4, 12.71], [4.57, 11.82, 3.5], [0.57, 12.44, 13.09], [5.89, 0.65, 3.46], [7.19, 7.99, 6.43], [12.96, 9.97, 10.98], [12.38, 6.78, 12.83], [2.19, 9.49, 2.09], [11.02, 12.06, 1.84], [10.6, 5.36, 1.85], [6.67, 14.1, 11.64], [1.55, 1.48, 1.82], [3.13, 6.13, 10.47], [2.31, 13.51, 6.21], [7.59, 12.56, 2.26], [2.46, 2.61, 7.5], [10.18, 10.39, 9.29], [12.98, 2.67, 14.2], [4.5, 0.41, 12.21], [0.81, 10.41, 10.56]]}}, "density": {"method": "The volume that VASP's r²SCAN+rVV10 gave after the learned potential's quench.", "known_error": "It was about 4% under the measured density in 32 chalcogenide glasses and films.", "g_per_cm3": 4.29}, "thermal_conductivity": {"method": "Calculated by the harmonic theory of Allen and Feldman, in r²SCAN+rVV10 without spin, by our plane-wave PAW DFT code. That relaxed the cell's atoms again at its volume, to 0.003 eV/Å, and found its force constants by perturbation theory, at 300 eV and Γ. They were interpolated to 4×4×4 wavevectors. The long-ranged forces of the Born charges are left out in this cell, where the filled and empty levels at that k-point, which may be a defect's, lie within 0.5 eV, and the levels there are smeared by 0.05 eV. A mode's diffusivity sums its couplings to the others by the heat flux, and we gave that sum's delta function a Gaussian's standard deviation of 0.39 meV, which is four spacings of the lower half of the modes. The modes have Bose–Einstein statistics, and the structure is frozen at every temperature. Anharmonicity, the long free paths of sound waves, any electrons' heat and a film's interfaces are left out.", "known_error": "It usually reads low, and it failed its check on changes. For about 35 chalcogenide glasses and films at room temperature, it gave a median of about 0.75 of the measured value, and 0.6 to 1.15 for eight in ten. Most bulk selenides read about 0.7, as did Ge₂Sb₂Te₅, the best-measured film, while one laboratory's films and two Te-rich glasses mostly read high. It followed the changes among bulk Ge–Ga–Se glasses, but among like tellurides it did worse than assuming none. Other temperatures are unchecked, and many such glasses soften or crystallise below 600 K.", "cautions": ["Some of these results are doubtful; see the notes after them."], "at_300_k_w_per_m_k": 0.144, "along_x_y_and_z_at_300_k_w_per_m_k": [0.163, 0.134, 0.136], "by_temperature_w_per_m_k": {"100 K": 0.133, "150 K": 0.139, "200 K": 0.142, "250 K": 0.143, "300 K": 0.144, "400 K": 0.145, "500 K": 0.145, "600 K": 0.146}, "notes_on_the_results": {"cautions": ["In this cell, some interpolated modes away from Γ are imaginary, and are left out."]}}, "run_times": ["r²SCAN+rVV10 relaxation, perturbation theory and Allen–Feldman sums in our DFT code (103 atoms): 945 s on 16 vCPUs (AMD EPYC)."]}